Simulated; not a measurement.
{"formula": "Fr2Pu3S6", "space_group": "C2/m", "property": "electric field gradients and quadrupole couplings", "method": {"name": "r²SCAN+rVV10", "program": "dft", "known_error": "In our tests on 74 crystals, none a known magnet or with a U, 83 quadrupole couplings lay typically 10% from the measured ones, but small ones can be far off, and in four salts with nearly degenerate d orbitals Fe's Mössbauer splittings were mostly 1.6 to 3 times too large."}, "notes": ["The gradients are for atoms at rest. Vzz is the tensor's principal value of largest size. A coupling is the size of eQVzz/h, for the isotope's tabulated quadrupole moment Q (Stone, IAEA, INDC(NDS)-0833, 2021). A site's number counts its element's sites in the structure's order.", "Spin–orbit coupling is left out, which can move the gradients at and beside Pu. In our tests it moved some heavy elements' by next to nothing, and Bi's in Bi₂Se₃ by over half.", "We haven't compared a gradient at Fr with measurement, so the known error doesn't cover it.", "The gradients are those of the magnetic state, whose order, uneven filling of the orbitals or slight distortion can give a site a gradient or an asymmetry that the structure's symmetry forbids. Where it makes a site's atoms differ, the largest is given. An NQR line leaves out the hyperfine field of that order, which would split it.", "The remaining notes are on the crystal's structure and ground state.", "Nearly all the compounds of Fr from which the hull is built are copies of like elements' compounds, so a missing competing phase is likelier than usual.", "A partly filled 5f shell has several states in r²SCAN, and a calculation can end in one that is up to 0.1 eV per atom above the lowest, with another gap and another ranking of the magnetic orders. In our tests, r²SCAN's volumes for metals with moments on plutonium ran from 6% too small to 10% too large.", "The ground state's moments on plutonium are the spins alone, without the orbital moments that spin–orbit coupling brings. The real moments on plutonium, and their order, may be quite different, and in many such metals they vanish.", "DFT can miss strong correlation in the 5f bands of plutonium, so the real states at the Fermi level may be quite different.", "r²SCAN+rVV10 can give a metal moments that are too large, or that the real one lacks, and can choose the wrong order."], "caution": "Some of these results are doubtful; see the notes after them.", "structure": {"cell": {"a": 7.13, "b": 12.205, "c": 8.591, "beta": 105.37}, "sites": [["Fr", "4g", 0, 0.1675, 0], ["Pu", "2c", 0, 0, 0.5], ["Pu", "4h", 0, 0.3347, 0.5], ["S", "4i", 0.2735, 0, 0.3236], ["S", "8j", 0.2244, 0.1697, 0.6724]], "relaxed_in": "r²SCAN+rVV10", "starting_structure": "a guess, made by putting other elements into another crystal's structure, with its cell estimated from like compounds, by learned potentials and a fit to DFT's volumes"}, "values": {"sites": {"Fr": {"Vzz_1e21_V_per_m2": -31.9, "asymmetry": 0.0}, "Pu1": {"Vzz_1e21_V_per_m2": null}, "Pu2": {"Vzz_1e21_V_per_m2": null}, "S1": {"Vzz_1e21_V_per_m2": -0.68, "asymmetry": 0.95, "Vzz_axis": "at 19° to its shortest bond (to Pu)", "isotope": "33S", "quadrupole_coupling_size_MHz": 1.13, "highest_NQR_line_MHz": 0.647}, "S2": {"Vzz_1e21_V_per_m2": 0.48, "asymmetry": 0.65, "Vzz_axis": "at 79° to its shortest bond (to Pu)", "isotope": "33S", "quadrupole_coupling_size_MHz": 0.811, "highest_NQR_line_MHz": 0.433}}}, "ground_state": {"method": "r²SCAN+rVV10", "program": "dft", "energy_above_hull_meV_per_atom": 0, "magnetic_order": "ferromagnetic"}, "notes_on_the_results": {"notes": ["In 10²¹ V/m², Vzz comes out as +22.4 (asymmetry 0.41) at Pu1 and +29.3 (asymmetry 0.85) at Pu2. That isn't given as a value, since the f shell may be partly filled, and this calculation can't be relied on for which of its orbitals are filled.", "By Löwdin's projections, S1's p orbital along the axis of Vzz holds 1.56 electrons, and the two across it 1.57 each on average; S2's p orbital along the axis of Vzz holds 1.58 electrons, and the two across it 1.56 each on average. These counts move charge from anions to cations, so they compare only between sites with like neighbours, and to about 0.03 electron. In our tests an imbalance of under 0.2 electron followed the gradient poorly.", "At Fr, a coarser mesh of k-points may change the gradient by up to a quarter, or by 0.04 × 10²¹ V/m² where it is small.", "Where the asymmetry is near 1, Vzz's sign and axis say little.", "The remaining notes are on the crystal's structure and ground state.", "Spin–orbit coupling takes the ground state's density of states at the Fermi level from 0.49 to 0.82 per eV per atom. So large a change may come from a sharp peak, and is then unreliable."]}, "run_times": {"this_property": ["r²SCAN+rVV10 single point with electric field gradients (11 atoms, 567 k-points, spin-polarised): 9.2 min on 32 vCPUs (Intel Xeon).", "r²SCAN+rVV10 single point with electric field gradients (11 atoms, 245 k-points, spin-polarised): 81 s on 16 vCPUs (AMD EPYC).", "r²SCAN+rVV10 single point (11 atoms, 288 k-points, spin-polarised): 9.7 min on 16 vCPUs (Intel Xeon).", "Together these used 7.9 vCPU-hours."]}}